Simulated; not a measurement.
{"formula": "Y4SiCSb", "space_group": "Cmcm", "property": "plasma frequency and Fermi velocity", "method": {"name": "r²SCAN", "program": "The DFT code and BoltzTraP2 26.3.1", "known_error": "In our tests on 28 metals, its plasma frequencies missed the measured ones by 13% in the median and were mostly too high, most of all in the magnets Fe and FeSn, at 1.7 and 2.6 times the measured."}, "notes": ["BoltzTraP2 interpolated the bands from 754 irreducible k-points. The sums over the Fermi surface are at 300 K, without spin–orbit coupling. The plasma frequency is Drude's, unscreened. All electrons are taken to have one mean free path λ, which isn't calculated. Correlations that make electrons heavier are left out."], "structure": {"cell": {"a": 6.692, "b": 15.389, "c": 6.704}, "sites": [["Y", "4c", 0, 0.0817, 0.25], ["Y", "4c", 0, 0.4086, 0.25], ["Y", "8d", 0.25, 0.25, 0], ["Si", "4c", 0, 0.8857, 0.25], ["C", "4c", 0, 0.2474, 0.25], ["Sb", "4c", 0, 0.607, 0.25]], "relaxed_in": "r²SCAN", "starting_structure": "a calculated one from the Alexandria database"}, "values": {"plasma_frequency_eV": 2.39, "rms_fermi_velocity_1e5_m_per_s": 3.15, "resistivity_times_mean_free_path_1e-16_ohm_m2": 29.2, "lowest_plasma_frequency_eV": 2.29, "highest_plasma_frequency_eV": 2.47, "resistivity_times_mean_free_path_along_best_axis_1e-16_ohm_m2": 27.9, "resistivity_times_mean_free_path_along_worst_axis_1e-16_ohm_m2": 31.6}, "ground_state": {"method": "r²SCAN", "program": "dft", "energy_above_hull_meV_per_atom": 45, "magnetic_order": "none"}, "notes_on_the_results": {"notes": ["The plasma frequency is 2.47 eV along c, 2.41 along b and 2.29 along a, with a root mean square of 2.39. On their own k-mesh, these sums have 0.54 states per eV and atom at the Fermi level.", "The resistivity times λ is 27.9 × 10⁻¹⁶ Ω m² along b, 28.5 along c and 31.6 along a, with a harmonic mean of 29.2."]}, "run_times": {"this_property": ["r²SCAN single point with band energies, 7 runs (14 atoms, 144 k-points): from 14 s (bands at 42 k-points) to 41 s (bands at 320 k-points) on 16 vCPUs, summing to 3.0 min.", "BoltzTraP2, band interpolation and Boltzmann transport, 4 runs (14 atoms, 9 bands): from 3 s (268 irreducible k-points) to 5 s (754 irreducible k-points) on 4 vCPUs (AMD EPYC), summing to 16 s.", "Together these used 49 vCPU-minutes."]}}